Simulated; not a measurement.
{"subject": "Diffusion of one Sn adatom on Si(111), with one H on each top Si atom", "series": ["Adatoms on Si(111), with one H on each top Si atom, in which the adatom changes"], "substrate": "The cell has H₁₈Si₅₄ and one adatom, in 11.53 × 11.53 Å at 120°, and is 25.5 Å high. The slab was cut from the bulk crystal, with 3 bilayers and an H-capped back. The lowest bilayer and its H are held. Its lattice constants are r²SCAN+rVV10's. The clean slab was relaxed in each semilocal method, also from one random shake, which found nothing lower by over 0.02 eV.", "method": {"r²SCAN+rVV10": "Plane-wave PAW in the DFT code, with a cutoff of 510 eV (the middle of a smooth one), 2 × 2 k-points centred on Γ, Gaussian smearing of 0.01 eV extrapolated to zero, and a dipole correction. Spin is collinear, with a free moment. Each site and saddle is converged to 0.03 eV/Å on DFT's own forces, and each saddle's DFT curvature along its path is negative or nearly zero, unless a doubt says otherwise. Forces had an SCF tolerance of 1e-6 eV an atom, which is looser than the default. Each energy had the default, and the program's search for lower electronic states.", "rev-vdW-DF2": "Converged in the same way in the same cell, with a cutoff of 510 eV. Its points began at r²SCAN+rVV10's, and it had no search of its own for other sites or paths.", "PBEsol": "Converged in the same way in the same cell, with a cutoff of 510 eV. r²SCAN+rVV10's points didn't give its barriers, so it had a search of its own, from those paths.", "HSE06+D3(BJ)": "Single points on r²SCAN+rVV10's structures, at 510 eV, with the search for lower electronic states. D3 has its published weights, under which its coefficients can jump along a path, so the barriers are HSE06's without it. Only each route's highest saddle was repeated.", "search": "The learned potential PET-MAD-S v1.6.0, corrected to this case's 133 r²SCAN+rVV10 points, proposed the structures. From 8 unlike places it found 4 sites and traced 11 paths between sites. Exchange with the surface's atoms isn't covered. Every energy here is DFT's, but which sites a saddle joins, and the stability of each point in other directions, rest on that corrected potential. Two uncorrected potentials also relaxed starts on and between the surface's caps. DFT tried 2 proposals of theirs, which gave no site under the lowest until then. Routes that stop at a minimum beneath the surface weren't sought.", "left_out": "The energies have no zero-point or thermal part, and no spin–orbit coupling. The cell is neutral, and the surface has no defects but those named."}, "known_errors": ["Against 87 measured barriers on flat faces, mostly of metals, r²SCAN+rVV10's median error is 26% (0.08 eV), more often too high than too low, which misses our mark of 20%. Between cases that share an adatom or a substrate and differ by over 0.1 eV, it has the right order in 169 of 186 pairs, with a mean error of 47% of the mean difference. The measurements have errors too, and those of different laboratories sometimes differ severalfold. Only 9 of them aren't on metals (Ge(001), Si(001), TiO2(110), graphene), and there the median error is 31% (0.09 eV), or 26% in PBEsol.", "Against 26 measured adsorption energies of metal atoms, nearly all on metals, r²SCAN+rVV10's median error is 26% (0.53 eV; always guessing the measured median gives 15%), and it binds too strongly in 21. That misses our mark of 10%.", "A harder search from other starts, begun on another potential, was made for 19 random cases of this sort (4 slower ones, on the less symmetric faces above all, had not ended, and may do worse). It changed 1 of 18 barriers by over 0.03 eV (+0.12 eV), and 3 more had a value in only one of the searches. Rearranged structures are only met by chance, and it met one over 0.1 eV below the usual search's lowest in 4 of those cases. In one its lowest site was 0.1 eV (3%) lower.", "Thicker or wider slabs of this sort weren't tried with an adatom."], "meanings": "An adsorption energy is from the clean slab and the free atom, and is negative where the atom binds. A barrier for hopping is the highest saddle on the lowest route that was found from the adatom's lowest site to a copy of it, less that site's energy. A structure counts as rearranged, and not as a site, if an atom of the slab has left its place, or if the adatom lies over 2 Å below where it would touch the slab from above (by covalent radii). Hydrogen isn't counted in that height, and at a site the hydrogens may have turned, and one may have left its atom, by up to 4.2 Å.", "doubts": ["Some of these results are doubtful; see the notes after them."], "energies_eV": {"barrier for hopping, in the easiest direction": {"r²SCAN+rVV10": 0.869, "rev-vdW-DF2": 0.904, "PBEsol": 0.695, "HSE06": 0.936}, "adsorption energy": {"r²SCAN+rVV10": -1.55, "rev-vdW-DF2": -1.615, "PBEsol": -1.773, "HSE06+D3(BJ)": -1.74}}, "agreement_between_methods": ["The barrier for hopping spans 0.241 eV among these 4 methods, or 28% of their mean size.", "The adsorption energy spans 0.223 eV among these 4 methods, or 13% of their mean size.", "They agree on the sign of each energy that more than one of them gives."], "rates_per_second": {"about": "At 25, 100, 250 and 400 °C, for crossing one copy of that saddle from the site that its barrier counts from, by transition-state theory with no tunnelling or recrossing. Every method takes r²SCAN+rVV10's prefactors, which treat the adatom alone, on a held slab, as a quantum harmonic oscillator. The prefactors haven't been checked against measurements, and an error of 0.1 eV in a barrier changes a rate 49-fold at 25 °C and 5.6-fold at 400 °C.", "hopping, in the easiest direction": {"prefactor": "5.9e12, 5.8e12, 5.8e12, 5.7e12 (from vibrations of 0.8, 3.8 and 4.8 THz at the site, and 1.1 and 2.3 THz across the saddle)", "r²SCAN+rVV10": "1.2e-2, 1.1e1, 2.4e4, 1.8e6", "rev-vdW-DF2": "3.1e-3, 3.6e0, 1.1e4, 9.8e5", "PBEsol": "1.1e1, 2.4e3, 1.2e6, 3.6e7", "HSE06": "8.9e-4, 1.3e0, 5.5e3, 5.6e5", "fastest_over_slowest": "1.2e4, 1.8e3, 2.1e2, 64"}}, "routes_in_r²SCAN+rVV10": {"barrier for hopping, in the easiest direction": "Routes of this height span the whole plane. On the corrected potential one of them has 8 moves, of 0.7, 0.3, 0.3, 1.7, 0.3, 0.3, 0.7 and 0.1 Å, and advances by (-1.9, -3.3) Å. A move of under 0.3 Å is the surface's own rearrangement, such as a dimer's flip."}, "sites_and_saddles_in_r²SCAN+rVV10": {"lowest site": {"nearest_neighbours_A": "1 H at 1.78, 1 Si at 2.63", "height_over_the_clean_slab's_outermost_atom_A": 1.05, "most_displaced_atom_of_the_slab": "H, by 2.15 Å, with its neighbours 1 Sn at 1.78 Å", "adatom's_Bader_charge_e": 0.64, "adatom's_Hirshfeld_moment_muB": 0.0, "highest_filled_and_lowest_empty_level_at_the_sampled_k_points_from_the_vacuum_eV": {"r²SCAN+rVV10": [-4.78, -3.82], "HSE06+D3(BJ)": [-5.0, -3.56]}, "atoms_around_the_adatom_A": "Sn 0.00 0.00 0.00; H 0.78 -1.60 0.02; Si -0.72 -0.46 -2.48; H 1.24 2.90 -1.06; H 3.13 -0.42 -1.04; Si 1.20 0.66 -3.31; Si 1.23 2.89 -2.55; H -2.63 2.89 -1.05; Si 3.14 -0.44 -2.54; H 1.24 -3.84 -1.04"}, "saddle of the hop": {"energy_over_the_lowest_site_eV": 0.869, "nearest_neighbours_A": "2 H at 2.38, 2 Si at 3.03, 1 Si at 3.12", "height_over_the_clean_slab's_outermost_atom_A": 0.79, "most_displaced_atom_of_the_slab": "H, by 0.32 Å", "adatom's_Bader_charge_e": 0.27, "adatom's_Hirshfeld_moment_muB": 1.15, "cell's_moment_muB": 2.0, "highest_filled_and_lowest_empty_level_at_the_sampled_k_points_from_the_vacuum_eV": {"r²SCAN+rVV10": [-4.03, -3.62], "HSE06+D3(BJ)": [-4.1, -3.44]}, "adatom's_rough_share_of_the_motion_along_the_path": 0.9, "atoms_around_the_adatom_A": "Sn 0.00 0.00 0.00; H 2.24 0.02 -0.79; H -2.24 0.02 -0.79; Si -1.97 0.01 -2.30; Si 1.97 0.01 -2.30; Si 0.00 1.13 -2.90; H 0.00 -3.37 -0.77; H 0.00 3.50 -0.76; Si 0.00 -3.30 -2.26; Si 0.00 3.38 -2.25"}, "other site 1": {"energy_over_the_lowest_site_eV": 0.02, "nearest_neighbours_A": "1 H at 1.78, 1 Si at 2.64", "height_over_the_clean_slab's_outermost_atom_A": 1.19, "most_displaced_atom_of_the_slab": "H, by 2.08 Å, with its neighbours 1 Sn at 1.78 Å", "adatom's_Bader_charge_e": 0.63, "adatom's_Hirshfeld_moment_muB": 0.0, "highest_filled_and_lowest_empty_level_at_the_sampled_k_points_from_the_vacuum_eV": {"r²SCAN+rVV10": [-4.76, -3.99]}, "atoms_around_the_adatom_A": "Sn 0.00 0.00 0.00; H 1.53 -0.90 -0.03; Si 0.03 -0.02 -2.64; H -1.87 3.28 -1.20; H -3.78 -0.03 -1.20; H 1.96 3.27 -1.19; H -1.86 -3.34 -1.19; Si -1.87 1.07 -3.47; H 3.92 -0.02 -1.19; H 1.97 -3.39 -1.19; Si 1.96 1.06 -3.44; Si 0.06 -2.24 -3.44"}}, "in_the_other_searches": {"PBEsol": {"lowest site": {"nearest_neighbours_A": "1 H at 1.79, 1 H at 2.41, 1 Si at 2.67", "size_of_the_adatom's_moment_muB": 0.0}, "saddle of the easiest hop": {"nearest_neighbours_A": "1 H at 2.06, 1 H at 2.44, 1 Si at 2.68, 1 Si at 2.95, 1 Si at 3.00", "size_of_the_adatom's_moment_muB": 0.0}}}, "clean_surface": {"band_edges_on_a_Γ_centred_3x3_mesh_from_the_vacuum_eV": {"r²SCAN+rVV10": [-4.92, -3.63], "HSE06+D3(BJ)": [-5.15, -3.44]}, "the_same_at_the_k_points_of_the_adatom's_runs,_which_can_miss_the_edges": {"r²SCAN+rVV10": [-4.92, -3.63], "HSE06+D3(BJ)": [-5.15, -3.44]}}, "free_atom": {"moment_muB": {"r²SCAN+rVV10": 2.0, "rev-vdW-DF2": 2.0, "PBEsol": 2.0, "HSE06+D3(BJ)": 2.0}, "has_fractional_occupations_in": ["rev-vdW-DF2", "PBEsol"]}, "notes_on_the_results": {"doubts": ["The search in r²SCAN+rVV10 ended with a site or path that DFT hadn't converged and that might change a barrier.", "In r²SCAN+rVV10 the routes are those of an earlier round of the search. The last round's corrected potential lost one of them, or put its site or top at a point that DFT hadn't converged, within 0.1 eV.", "The separate search in PBEsol gave a lower barrier for hopping in the easiest direction. Its saddle isn't quite r²SCAN+rVV10's, so the difference may be a missed path's, and not the functional's.", "At the lowest site one Si–H bond has gone from 1.50 to 3.13 Å, with that H 1.78 Å from the adatom. So the adsorption energy includes a partial or whole reaction with the surface, and a hop may break and remake such bonds. Routes on which the atom carries that H away weren't counted, and may be far easier.", "In r²SCAN+rVV10, rev-vdW-DF2 and HSE06+D3(BJ) the spin differs between a site and its saddle. The barrier assumes that it changes freely, and a crossing of the two states elsewhere on the path could lie higher."]}, "run_times": ["r²SCAN+rVV10 relaxation of a clean slab (72 atoms): 49 s on 16 vCPUs (AMD EPYC).", "search for sites and paths on the learned potential PET-MAD-S v1.6.0 (73 atoms): 777 s on 8 vCPUs (AMD EPYC).", "r²SCAN+rVV10 single points that steer the search in the DFT code, 21 runs (73 atoms): 50 to 294 s each on 16 vCPUs (AMD EPYC, AMD EPYC 9755, Intel Xeon, Intel Xeon 6975P-C).", "search for sites and paths on the learned potential PET-MAD-S v1.6.0, corrected to the DFT points so far, 2 runs (73 atoms): 290 to 511 s each on 16 vCPUs (AMD EPYC, Intel Xeon).", "search for sites and paths on the learned potential PET-MAD-S v1.6.0, corrected to the DFT points so far, 14 runs (73 atoms): 291 to 1,854 s each on 8 vCPUs (AMD EPYC, Intel Xeon).", "r²SCAN+rVV10 points that settle a minimum, and its search for lower states, in the DFT code, 4 runs (73 atoms): 180 to 569 s each on 16 vCPUs (Intel Xeon).", "r²SCAN+rVV10 points that settle a saddle, and its search for lower states, in the DFT code, 12 runs (73 atoms): 151 to 4,322 s each on 16 vCPUs (AMD EPYC, Intel Xeon, Intel Xeon 6975P-C).", "search for sites between the caps, on the learned potential PET-MAD-S v1.6.0 (73 atoms): 71 s on 16 vCPUs (AMD EPYC).", "search for sites between the caps, on the learned potential PET-OMat-S v1.0.0 (73 atoms): 54 s on 16 vCPUs (AMD EPYC).", "r²SCAN+rVV10 single point of a clean slab, with the search for lower states, in the DFT code (72 atoms): 60 s on 16 vCPUs (AMD EPYC).", "r²SCAN+rVV10 states of a free atom in the DFT code (1 atoms): 259 s on 8 vCPUs (AMD EPYC).", "r²SCAN+rVV10 single point of a clean slab, for its band edges, in the DFT code (72 atoms): 6 s on one H200.", "r²SCAN+rVV10 single points for the adatom's vibrations in the DFT code, 2 runs (73 atoms): 119 to 208 s each on 16 vCPUs (Intel Xeon).", "rev-vdW-DF2 relaxation of a clean slab, 2 runs (72 atoms): 23 to 64 s each on 16 vCPUs (AMD EPYC).", "rev-vdW-DF2 single point of a clean slab, with the search for lower states, in the DFT code (72 atoms): 39 s on 16 vCPUs (AMD EPYC).", "rev-vdW-DF2 states of a free atom in the DFT code (1 atoms): 86 s on 8 vCPUs (AMD EPYC).", "rev-vdW-DF2 points that settle a saddle, and its search for lower states, in the DFT code (73 atoms): 150 s on 16 vCPUs (AMD EPYC).", "rev-vdW-DF2 points that settle a minimum, and its search for lower states, in the DFT code, 2 runs (73 atoms): 98 to 243 s each on 16 vCPUs (AMD EPYC, Intel Xeon).", "PBEsol relaxation of a clean slab, 2 runs (72 atoms): 12 to 44 s each on 16 vCPUs (AMD EPYC).", "PBEsol single point of a clean slab, with the search for lower states, in the DFT code (72 atoms): 54 s on 16 vCPUs (AMD EPYC).", "PBEsol states of a free atom in the DFT code (1 atoms): 78 s on 8 vCPUs (AMD EPYC).", "PBEsol points that settle a saddle, and its search for lower states, in the DFT code (73 atoms): 353 s on 16 vCPUs (AMD EPYC).", "PBEsol points that settle a minimum, and its search for lower states, in the DFT code, 4 runs (73 atoms): 78 to 383 s each on 16 vCPUs (AMD EPYC, Intel Xeon).", "PBEsol single points that steer the search in the DFT code, 12 runs (73 atoms): 52 to 261 s each on 16 vCPUs (AMD EPYC, AMD EPYC 9755, Intel Xeon).", "HSE06+D3(BJ) single point of a clean slab, with the search for lower states, in the DFT code (72 atoms): 23 s on one H100.", "HSE06+D3(BJ) states of a free atom in the DFT code (1 atoms): 126 s on 8 vCPUs (AMD EPYC).", "HSE06+D3(BJ) single point of a clean slab, for its band edges, in the DFT code (72 atoms): 10 s on one H100.", "HSE06+D3(BJ) single points, with the search for lower states, in the DFT code (73 atoms): 38 s on one H100."]}